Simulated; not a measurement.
{"formula": "Sc2TiAuO", "space_group": "P4/mmm", "property": "Bader charges", "method": {"name": "r²SCAN, with Bader's analysis of the density", "program": "our DFT code", "known_error": "In our tests on over 100 crystals, our DFT code's and VASP's mean charges of an element differed by 0.01 e in the median, and by about 0.3 e at most, in perchlorates, where our DFT code's match a calculation with all the electrons."}, "notes": ["A Bader charge is not an oxidation state: in a salt it's usually smaller, and in an alloy it also counts how the atoms share the space.", "Our own script averages the atoms' charges, and gives any maximum of the density on a bond between two like atoms of a non-metal or metalloid to those atoms.", "Electrons between the atoms, as in an electride, count as an atom's unless the density has a maximum there.", "The values leave out spin–orbit coupling."], "caution": "The crystal's structure or ground state is in some doubt; see the notes after the results.", "structure": {"cell": {"a": 4.331, "c": 4.167}, "sites": [["Sc", "2e", 0, 0.5, 0.5], ["Ti", "1a", 0, 0, 0], ["Au", "1c", 0.5, 0.5, 0], ["O", "1b", 0, 0, 0.5]], "relaxed_in": "r²SCAN", "starting_structure": "a calculated one from the Alexandria database"}, "values": {"mean_charges_e": {"Sc": 1.55, "Ti": 1.22, "Au": -2.75, "O": -1.57}, "mean_basin_volumes_Å3": {"Sc": 10.8, "Ti": 12.0, "Au": 33.8, "O": 10.9}}, "ground_state": {"method": "r²SCAN", "program": "our DFT code", "energy_above_hull_meV_per_atom": 63, "magnetic_order": "antiferromagnetic"}, "notes_on_the_results": {"notes": ["The remaining notes are on the crystal's structure and ground state.", "Only some starts reach its moments, and DFT often gives such a metal moments that the real one lacks, so this one's may not be real."]}, "run_times": {"this_property": ["Our DFT code, r²SCAN single point with Bader charges (10 atoms, 8×8×8 k-mesh, spin-polarised): 1.9 min on 4 vCPUs (Intel Xeon)."]}}